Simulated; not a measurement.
{"formula": "Ag2ZnSiSe4", "space_group": "I-4", "property": "point defect", "of": {"defect": "Mn on Zn's site"}, "method": {"name": "DD-RSH-CAM supercell at one k-point, with the atoms held where r²SCAN left them after a search in PBEsol, and corrected for its size", "program": "VASP 6.6.1, with our DFT code for the band gap and the permittivities, and pydefect 0.10.1 for the correction", "known_error": "Only four levels of V to Ni in semiconductors were checked, which were 0.5 eV from measured ones on average and up to 1.2."}, "notes": ["Charges from +3 to −1 were calculated, in a supercell of 48 atoms whose images lie 10.9 Å apart. There, at one mean-value k-point, away from Γ, VASP relaxed 26 defect structures with PBEsol, and then, with r²SCAN, the best at each charge that the defect held. A relaxation stops, often at its first step in the second functional, once it is predicted to gain under 4 meV more in the first or 8 meV in the second, and that gain is counted. One that runs out of steps may have up to 50 meV left. The size correction (after Kumagai and Oba) uses a static permittivity of 9.5 to 10.0 by axis.", "Where Mn has a partly filled d or f shell, its levels are less sure, since its structures and spins are r²SCAN's, and a hybrid too can misplace such a shell.", "Only the nearest neighbours are listed, so longer bonds may be left out.", "The remaining notes are on the crystal's structure and ground state.", "r²SCAN puts Cu's and Ag's filled d levels too high, so such a compound's gap is typically 0.6 to 1.1 eV too narrow, and can close."], "caution": "Some of these results are doubtful; see the notes after them.", "structure": {"cell": {"a": 5.981, "c": 10.79}, "sites": [["Ag", "2a", 0, 0, 0], ["Ag", "2c", 0, 0.5, 0.25], ["Zn", "2b", 0, 0, 0.5], ["Si", "2d", 0, 0.5, 0.75], ["Se", "8g", 0.2096, 0.2645, 0.6295]], "relaxed_in": "r²SCAN", "starting_structure": "a calculated one, made by putting other elements into a structure from the Materials Project or the Crystallography Open Database and relaxing it with the learned potential PET-OMat"}, "values": {"host_band_gap_eV": 2.47, "stable_charges": [0], "transition_levels": []}, "ground_state": {"method": "r²SCAN", "program": "our DFT code", "energy_above_hull_meV_per_atom": 6, "magnetic_order": "none"}, "notes_on_the_results": {"notes": ["VASP then ran DD-RSH-CAM on three of the defect's structures and on the perfect cell, with the atoms held. Those are the states that were stable in r²SCAN or might become so, and the hybrid hasn't tested any other charge. The valence-band top is the perfect cell's highest level, moved by r²SCAN's step from its k-point to the true top, and the gap of 2.5 eV is DD-RSH-CAM's by our DFT code. DD-RSH-CAM's share of exact exchange falls from 100% at short range to 14% at long range, which is the inverse of the crystal's electronic permittivity, and is half way between at 0.4 Å.", "The defect is neutral at every Fermi level, with no level found in the gap. No positive state was found to be stable in the gap (though the crossing (+2/0) lies only 0.01 eV inside the valence band). No negative state was found to be stable in the gap.", "Counting from the valence-band top, the study from r²SCAN's energies, in HSE06's gap of 2.0 eV, has no level in the gap.", "At a charge of 0, with five unpaired electrons and 98% of the atoms' spin on one Mn, it has 4 Se at 2.52 Å, where Zn had 4 Se at 2.45 Å.", "In DD-RSH-CAM some of the charge is in a band at a charge of +1, so that state is left out.", "These further numbers aren't settled. A state at a charge of +1 isn't counted, since some of the charge is in a band. If it is counted, then by DD-RSH-CAM's own states, at +2, +1 and 0, (+1/0) lies 0.14 eV above the valence-band top. The energy of so spread a hole depends on the cell. At its one k-point, the perfect crystal's highest filled level lies 0.03 eV below the valence-band top, and the hole gains up to 0.25 eV by exchange with itself."]}, "run_times": {"this_property": ["Our DFT code, r²SCAN DFPT permittivity and Born charges with their ground state (8 atoms, 128 k-points, further k-points of its own for the field's response): 39 s on 16 vCPUs (AMD EPYC).", "Our DFT code, RPA@r²SCAN dielectric matrix at one q-point with its ground state (8 atoms, 4 k-points, 805 empty bands, 150 eV screening cutoff): 13 s on 16 vCPUs (AMD EPYC).", "Our DFT code, DD-RSH-CAM single point (8 atoms, 75 k-points): 44 s on 16 vCPUs (AMD EPYC).", "Our DFT code, DD-RSH-CAM's screened stand-in single point with band energies (8 atoms, 75 k-points, bands at 2 k-points): 2.0 min on 16 vCPUs (AMD EPYC).", "Our DFT code, r²SCAN single point (8 atoms, 4×4×4 k-mesh): 10 s on 4 vCPUs (AMD EPYC).", "Our DFT code, HSE06 single point with band energies (8 atoms, 75 k-points, bands at 2 k-points): 57 s on 16 vCPUs (AMD EPYC).", "Our DFT code, r²SCAN single point with band energies (8 atoms, 5×5×5 k-mesh, bands at 4 k-points): 11 s on 4 vCPUs (AMD EPYC).", "Our DFT code, r²SCAN DFPT Γ-point phonons, permittivity and Born charges with their ground state (8 atoms, 128 k-points, further k-points of its own for the field's response): 70 s on 16 vCPUs (AMD EPYC).", "pydefect, finite-size charge corrections, 30 runs: 1 to 3 s each on 4 vCPUs, summing to 63 s.", "Its runs, timed or not, include those on the perfect crystal, and the semilocal search for the defect's structures."]}}